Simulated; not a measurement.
{"material": "amorphous SiO₂/largely crystalline HfO₂ with an oxide layer of 75% La and 25% Lu", "family": "dipole layers between amorphous silica and largely crystalline hafnia", "design": {"dopant": "Lu", "codopant": "La", "share": 75}, "added_cations_1e14_per_cm2": {"La": 5.44, "Lu": 1.81}, "method": "Learned potentials made this structure. NEP89 quenched the two films, and PET-MAD relaxed them, and then, with every mass set to 25 u, melted the middle of the stack at 5000 K, held it at 3200 K for 4.5 ps, cooled it to 1400 K in 9 ps and then to 100 K, and relaxed it. r²SCAN at 500 eV (PAW, Γ point, dipole correction) then relaxed it for up to 12 steps, towards 0.12 eV/Å. Atoms tagged 0 stayed where the potentials put them, and those tagged 2 moved as one body. The undoped stacks' and crystalline oxides' values were calculated beforehand in the DFT code, with the same PAW files. A threshold shift is the vacuum step of a blank, which is the same stack with a layer of HfO₂, less this stack's.", "check_against_measurements": "This method missed its check: for six elements, differences between mean shifts were 0.32 V off, where 0.25 was allowed and predicting no change gives 0.44. That supports a large change's direction, and not its size. The other quantities are unchecked. No measured shift was compared for Lu.", "limits": "There is no silicon channel, gate metal or fixed charge, and the layer was put at the interface by hand. The potentials have no explicit long-range electrostatics. PET-MAD's energies favour large dipoles more than r²SCAN's do, so it probably exaggerates differences between layers. The slab's free faces can set its gap. The melt's height is fixed by an assumed volume for each oxide, which the added thickness mostly repeats.", "note": "This is one small glass. Its step scatters from glass to glass by 0.6 to 1.2 V, depending on the layer, so only the mean of many is a prediction. A state's shares are as the DFT code divides it among the atoms, and another division would give other shares.", "zero_of_the_shifts": "The blank only adds HfO₂ to HfO₂, which should shift nothing, yet its vacuum step lies 0.26 ± 0.05 V from that of the stack with no layer, for an unknown cause. So the zero of these shifts is unsure by about that much, and those from the blank were mostly more negative than the measured ones.", "threshold_shift_of_all_cells_V": {"mean": -0.518, "standard_error": 0.065, "cells": 128, "mean_from_the_stack_with_no_layer": -0.254}, "r2SCAN": {"vacuum_step_hafnia_less_silica_eV": -0.978, "slab_gap_eV": 3.791, "highest_filled_state_shares": {"O": 0.95, "Si": 0.01, "Hf": 0.03, "La": 0.01, "Lu": 0.0}, "lowest_empty_state_shares": {"O": 0.4, "Si": 0.0, "Hf": 0.59, "La": 0.0, "Lu": 0.0}, "threshold_shift_V": -0.36, "largest_force_left_eV_per_angstrom": 0.794, "dopants": {"La": {"effective_coordination_number": 5.11, "oxygen_bond_angstrom": 2.427, "share_of_its_oxygens_on_Si": 0.68, "share_of_its_oxygens_on_Hf": 0.46}, "Lu": {"effective_coordination_number": 5.79, "oxygen_bond_angstrom": 2.243, "share_of_its_oxygens_on_Si": 0.92, "share_of_its_oxygens_on_Hf": 0.38}}, "Si_O_Si_bridges": 35, "oxygens_on_one_Si": 26, "O_O_bonds": 0}, "structure_from_the_learned_potentials": {"cell_angstrom": [10.5, 10.5, 30.0], "elements": "O Si O O O O Si O O O Si O O O Si O O Si O Si O Si O O O Si O Si Si O Si Si O O O O Si O O O O O Si O O O O O Si Si Si Si O O O O O O O O Si O O Si Si Si O O Si O Si O Hf O O O Hf Hf Hf O O O Hf Hf O O O Hf Hf O O Hf O O O O Hf O O Hf Hf Hf O O O O O O Hf O Hf O O O O O Hf O Hf Hf O Hf O Hf O O O O O O Hf O Hf O O O O O Hf Hf O O O O La La O O Lu O La La La O O O O La O O Lu O O O", "tags": "10101111011001011011101010001011110111000010000100101010010000010110110022222221112212211212111112211222112221112121212121212121221122121211121111111111111111111111", "positions_angstrom": [[7.521, 7.312, 19.176], [9.276, 6.598, 9.133], [1.445, 9.938, 10.725], [2.996, 5.014, 5.416], [9.234, 0.661, 19.555], [3.473, 10.183, 14.978], [0.914, 1.288, 17.099], [1.164, 1.269, 13.639], [1.563, 6.036, 7.147], [8.651, 6.232, 10.531], [1.067, 2.738, 13.009], [9.256, 2.443, 7.701], [2.486, 1.594, 9.14], [0.078, 3.883, 13.623], [8.118, 1.306, 7.59], [8.697, 0.723, 11.339], [7.166, 5.168, 12.554], [5.619, 5.34, 8.687], [4.895, 1.464, 13.691], [2.676, 0.312, 10.155], [4.769, 5.657, 16.65], [3.418, 9.474, 7.67], [3.488, 0.932, 11.42], [8.483, 7.932, 8.615], [4.805, 9.554, 12.805], [4.455, 5.193, 6.119], [5.246, 6.572, 5.757], [1.819, 4.564, 6.483], [4.803, 0.652, 12.302], [4.248, 5.209, 7.777], [8.46, 7.355, 15.208], [1.195, 3.872, 10.468], [2.636, 3.342, 13.218], [0.682, 5.224, 11.181], [0.328, 7.123, 9.079], [7.313, 3.066, 10.916], [7.669, 2.668, 16.334], [2.838, 4.036, 10.626], [0.644, 3.569, 8.988], [4.739, 2.2, 7.833], [10.146, 8.079, 6.705], [4.772, 8.794, 7.094], [3.722, 8.974, 13.975], [6.522, 4.073, 8.168], [7.016, 1.912, 6.556], [3.622, 9.763, 9.273], [6.17, 6.789, 8.215], [6.116, 0.785, 11.372], [5.922, 2.996, 7.077], [5.887, 7.631, 6.841], [7.435, 1.432, 10.647], [8.675, 8.676, 7.189], [8.32, 8.6, 14.134], [8.685, 10.321, 7.238], [0.766, 2.609, 11.415], [0.257, 4.085, 6.38], [2.465, 3.141, 7.005], [10.48, 7.722, 12.203], [2.119, 8.528, 7.523], [7.323, 1.287, 9.004], [10.026, 3.853, 7.834], [3.101, 0.407, 6.937], [5.366, 3.873, 5.817], [6.406, 4.296, 11.423], [0.922, 7.451, 7.586], [5.045, 4.124, 17.084], [5.052, 3.736, 12.218], [9.201, 5.213, 8.234], [3.498, 4.25, 12.106], [5.657, 5.224, 10.285], [3.167, 1.871, 7.685], [7.318, 8.254, 6.351], [9.558, 2.504, 23.054], [8.203, 9.508, 24.515], [2.953, 6.004, 24.525], [8.203, 6.003, 24.516], [9.571, 6.002, 23.048], [6.902, 4.251, 24.154], [9.571, 9.505, 23.046], [9.779, 6.092, 20.957], [2.04, 8.526, 19.272], [5.012, 0.722, 18.912], [1.656, 7.753, 24.155], [6.908, 7.754, 24.146], [10.266, 7.59, 18.863], [8.145, 0.768, 22.564], [5.753, 2.506, 24.583], [8.928, 2.677, 19.109], [6.135, 7.861, 20.545], [2.895, 4.246, 22.574], [2.552, 1.026, 17.228], [1.648, 0.756, 24.162], [8.885, 3.737, 16.657], [4.64, 9.456, 20.934], [4.743, 2.492, 20.928], [5.492, 5.943, 20.955], [3.677, 9.539, 18.993], [0.501, 2.504, 24.584], [5.424, 4.251, 22.77], [3.532, 2.184, 18.747], [1.016, 4.356, 20.619], [4.319, 6.004, 23.052], [0.175, 4.251, 22.772], [5.763, 6.009, 24.574], [2.478, 0.628, 19.758], [10.201, 2.6, 20.97], [2.907, 7.756, 22.57], [5.423, 0.758, 22.77], [4.306, 2.505, 23.061], [10.28, 4.4, 19.002], [0.548, 0.802, 20.401], [1.933, 6.052, 20.685], [5.764, 9.502, 24.576], [1.023, 5.774, 16.366], [5.434, 7.755, 22.758], [7.682, 4.471, 19.307], [6.902, 0.757, 24.153], [7.297, 2.324, 20.447], [4.318, 9.506, 23.054], [10.455, 4.396, 15.614], [2.944, 2.507, 24.543], [0.844, 7.682, 20.588], [8.146, 4.245, 22.566], [6.072, 4.059, 20.499], [0.511, 6.007, 24.579], [10.496, 9.493, 21.048], [2.952, 9.507, 24.526], [7.774, 1.702, 15.066], [0.175, 0.758, 22.771], [2.894, 0.768, 22.575], [5.27, 7.749, 16.838], [2.399, 3.377, 19.751], [1.65, 4.251, 24.161], [8.195, 2.506, 24.534], [9.234, 6.01, 14.61], [0.185, 7.754, 22.761], [3.877, 3.062, 16.695], [8.158, 7.756, 22.561], [6.078, 0.757, 20.656], [9.011, 6.012, 19.132], [7.15, 9.639, 20.297], [0.511, 9.501, 24.577], [6.941, 6.833, 15.615], [9.23, 7.841, 16.536], [1.965, 7.372, 11.328], [1.172, 8.018, 16.92], [5.096, 3.821, 18.689], [5.048, 7.949, 18.888], [3.065, 1.691, 15.044], [6.342, 3.674, 16.174], [8.434, 9.524, 18.195], [10.302, 10.013, 12.47], [5.524, 5.636, 14.207], [7.699, 1.788, 17.699], [6.485, 9.332, 16.695], [0.926, 2.538, 15.989], [4.661, 7.84, 14.731], [6.674, 10.27, 14.63], [0.175, 10.37, 16.833], [2.374, 8.441, 13.312], [9.452, 5.824, 12.387], [3.544, 5.778, 12.601], [0.418, 1.938, 18.492], [3.529, 8.682, 17.11]]}, "structure_after_r2SCAN": {"cell_angstrom": [10.5, 10.5, 30.0], "elements": "O Si O O O O Si O O O Si O O O Si O O Si O Si O Si O O O Si O Si Si O Si Si O O O O Si O O O O O Si O O O O O Si Si Si Si O O O O O O O O Si O O Si Si Si O O Si O Si O Hf O O O Hf Hf Hf O O O Hf Hf O O O Hf Hf O O Hf O O O O Hf O O Hf Hf Hf O O O O O O Hf O Hf O O O O O Hf O Hf Hf O Hf O Hf O O O O O O Hf O Hf O O O O O Hf Hf O O O O La La O O Lu O La La La O O O O La O O Lu O O O", "tags": "10101111011001011011101010001011110111000010000100101010010000010110110022222221112212211212111112211222112221112121212121212121221122121211121111111111111111111111", "positions_angstrom": [[7.586, 7.977, 19.241], [9.276, 6.598, 9.133], [1.352, 9.969, 10.57], [2.996, 5.014, 5.416], [9.178, 1.306, 19.421], [2.945, 10.379, 14.751], [0.885, 1.754, 16.992], [0.99, 1.479, 13.684], [1.563, 6.036, 7.147], [8.582, 6.221, 10.489], [0.936, 2.928, 13.035], [9.256, 2.443, 7.701], [2.486, 1.594, 9.14], [0.024, 4.162, 13.598], [8.118, 1.306, 7.59], [8.532, 0.731, 11.504], [7.116, 5.242, 12.544], [5.619, 5.34, 8.687], [4.842, 1.57, 13.679], [2.64, 0.307, 10.128], [4.882, 6.161, 16.549], [3.418, 9.474, 7.67], [3.361, 0.923, 11.452], [8.483, 7.932, 8.615], [4.771, 9.679, 12.857], [4.455, 5.193, 6.119], [5.246, 6.572, 5.757], [1.819, 4.564, 6.483], [4.716, 0.741, 12.299], [4.248, 5.209, 7.777], [8.467, 7.598, 15.182], [1.16, 3.918, 10.459], [2.545, 3.476, 13.182], [0.652, 5.301, 11.096], [0.328, 7.123, 9.079], [7.258, 3.092, 10.931], [7.627, 3.1, 16.201], [2.803, 4.039, 10.59], [0.644, 3.569, 8.988], [4.739, 2.2, 7.833], [10.146, 8.079, 6.705], [4.772, 8.794, 7.094], [3.503, 9.185, 13.855], [6.522, 4.073, 8.168], [7.016, 1.912, 6.556], [3.622, 9.763, 9.273], [6.17, 6.789, 8.215], [5.973, 0.872, 11.302], [5.922, 2.996, 7.077], [5.887, 7.631, 6.841], [7.365, 1.457, 10.664], [8.675, 8.676, 7.189], [8.902, 9.041, 14.45], [8.685, 10.321, 7.238], [0.648, 2.728, 11.444], [0.257, 4.085, 6.38], [2.465, 3.141, 7.005], [10.406, 7.759, 12.093], [2.119, 8.528, 7.523], [7.323, 1.287, 9.004], [10.026, 3.853, 7.834], [3.101, 0.407, 6.937], [5.366, 3.873, 5.817], [6.364, 4.33, 11.444], [0.922, 7.451, 7.586], [5.03, 4.604, 16.948], [4.984, 3.819, 12.226], [9.201, 5.213, 8.234], [3.442, 4.332, 12.062], [5.626, 5.241, 10.278], [3.167, 1.871, 7.685], [7.318, 8.254, 6.351], [9.411, 3.178, 22.831], [8.056, 10.182, 24.291], [2.806, 6.678, 24.301], [8.056, 6.678, 24.293], [9.424, 6.677, 22.824], [6.754, 4.925, 23.93], [9.424, 10.179, 22.822], [9.787, 6.729, 20.702], [2.064, 9.105, 19.109], [4.956, 1.366, 18.725], [1.509, 8.428, 23.931], [6.761, 8.428, 23.922], [10.26, 8.316, 18.678], [7.998, 1.442, 22.341], [5.606, 3.18, 24.359], [8.867, 3.32, 18.891], [6.082, 8.516, 20.404], [2.748, 4.92, 22.35], [2.523, 1.436, 17.127], [1.501, 1.43, 23.938], [8.879, 4.114, 16.593], [4.56, 10.113, 20.736], [4.647, 3.157, 20.724], [5.407, 6.608, 20.752], [3.648, 10.171, 18.79], [0.354, 3.178, 24.36], [5.277, 4.926, 22.546], [3.443, 2.81, 18.667], [0.87, 5.069, 20.417], [4.172, 6.678, 22.828], [0.028, 4.926, 22.548], [5.616, 6.683, 24.351], [2.433, 1.23, 19.618], [10.069, 3.292, 20.754], [2.76, 8.43, 22.347], [5.276, 1.432, 22.546], [4.159, 3.18, 22.838], [10.229, 5.055, 18.723], [0.509, 1.489, 20.254], [1.923, 6.689, 20.409], [5.617, 10.177, 24.352], [1.044, 6.304, 16.144], [5.286, 8.43, 22.534], [7.631, 5.156, 19.076], [6.754, 1.431, 23.93], [7.225, 2.997, 20.247], [4.171, 10.18, 22.83], [10.486, 4.826, 15.578], [2.797, 3.181, 24.319], [0.795, 8.309, 20.423], [7.998, 4.919, 22.342], [6.051, 4.739, 20.308], [0.364, 6.682, 24.355], [10.492, 10.162, 20.858], [2.805, 10.181, 24.302], [7.78, 2.161, 14.922], [0.028, 1.432, 22.547], [2.746, 1.442, 22.352], [5.211, 8.278, 16.625], [2.227, 3.935, 19.647], [1.503, 4.925, 23.937], [8.048, 3.18, 24.31], [9.169, 6.261, 14.528], [0.038, 8.429, 22.538], [3.824, 3.583, 16.566], [8.011, 8.43, 22.337], [5.994, 1.441, 20.466], [8.959, 6.693, 18.677], [7.072, 10.329, 20.146], [0.364, 10.176, 24.354], [6.82, 7.47, 15.057], [8.882, 7.566, 16.768], [1.906, 7.404, 11.182], [1.242, 8.556, 16.806], [5.05, 4.386, 18.552], [5.135, 8.636, 18.659], [3.02, 1.939, 14.967], [6.32, 4.122, 16.029], [8.399, 10.128, 18.157], [10.42, 10.047, 12.496], [5.392, 5.98, 14.062], [7.598, 2.252, 17.579], [6.472, 9.826, 16.367], [0.96, 2.974, 15.861], [4.248, 8.025, 14.722], [6.997, 10.644, 14.341], [0.094, 10.849, 16.771], [2.257, 8.676, 12.993], [9.408, 5.872, 12.344], [3.464, 5.889, 12.464], [0.38, 2.512, 18.321], [3.508, 9.216, 16.96]]}, "run_times": ["melt and quench of 2 cells with the learned potential PET-MAD, 64 runs (164 atoms): 2,238 to 6,788 s each on 4 vCPUs (AMD EPYC, Intel Xeon).", "r²SCAN relaxation, 128 runs (164 atoms): 142 to 1,430 s each on 16 vCPUs (AMD EPYC, Intel Xeon).", "HSE06 single point, 4 runs (164 atoms): 454 to 847 s each on 16 vCPUs (AMD EPYC, Intel Xeon)."]}